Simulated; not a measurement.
{"material": "Hf0.5Zr0.5O2 with uncompensated vacancies on 4.69% of the O sites, stress-free", "series": ["Hf0.5Zr0.5O2 with n uncompensated anion vacancies, in a cell of 32 formula units, stress-free: the number n changes", "Fluorite oxides with 3 uncompensated anion vacancies, in a cell of 32 formula units, stress-free: the host changes"], "method": "Plane-wave PAW DFT in our DFT code, with static nuclei, in a neutral periodic cell of 32 formula units, Hf16Zr16O61. Structures were searched with the learned potential PET-MAD, which also proposed the steps, and relaxed on r²SCAN+rVV10's forces at the k-point (¼, ¼, ¼). Values in r²SCAN, PBEsol and LDA are each relaxed again in that functional, on its own lattice, and HSE06's are single points on the r²SCAN+rVV10 structures. Energies, gaps and charges are taken on four k-points that include Γ, after a search for lower electronic states, which also tries spin in the main method, and in the others if the gap is narrow. A gap is between the last filled and the first empty level there, a defect's included. The smooth cutoff is centred at 570 eV, or 510 eV in HSE06. The cell's edges are free and its angles held, but for the monoclinic phase's own. The polar phase's long axis is a, its polar and spacer layers alternate along b, and its polar axis is c. Space groups are those of the pure oxides. Each phase was tested for a plateau by relaxing its atoms further, towards 0.001 eV/Å, and then its cell if they moved, and any fall of over 0.5 meV per formula unit was kept. The cations are in one fixed quasi-random arrangement. Coordinations are Hoppe's effective ones, with their weighted bond lengths. Uncompensated vacancies were put in one at a time, and r²SCAN+rVV10 tried each on every distinct site of each stress-free phase. The search for the tetragonal phase leans against forms in which Hf and Zr lose their eighth bond, and of two searches for a sevenfold phase, one that keeps it whole is preferred to one that half collapses. Two cells' levels are lined up by the mean electrostatic potential at their O atoms. There is no vibrational, surface or interface energy.", "known_errors": ["The checks against measurements give mean differences, for r²SCAN+rVV10 unless another method is named. Our marks were set beforehand. A value's is in brackets, and changes between compositions or stresses have to be within 50% of their size, with 80% going the right way.", "The polar phase's lattice constants, against measured ones of HfO2 with Ce, Y or Zr and of ZrO2: 0.6% off on 16 values (mark 1%). This met our marks.", "The HSE06 gap, against a film of Hf0.5Zr0.5O2: 6% too high on 1 value (mark 10%). This met our marks.", "The tetragonal phase's energy over the monoclinic's at 0 K, against the heats of that change in hot HfO2 and ZrO2: 28% too high on 2 values (mark 30%); the change is 98% off. This missed our marks.", "Whether the dopants with which one lab found a high remanent polarisation (Y, La, Sr, Ba, Nd, Sm and Er) favour polar over monoclinic HfO2, at 6.25%, more than those with a low one (Al, Ga, In, Mg, Co and Ni): 42 of 42 pairs go the right way. This met our marks. The order within either group wasn't tested.", "Which way HfO2's phases move with more Y, Sr, Ba, Mg or Ce, against experiment: 5 of 6 go the right way. This met our marks. The wrong one is Mg's.", "Other dopants weren't checked, nor the effects of vacancies or strain.", "VASP's r²SCAN+rVV10 differs by 6% on 23 energies (of 36 meV per formula unit on average).", "In undoped crystals, on 33 energies (of 47 meV per formula unit on average), the differences from the RPA are 6% for r²SCAN+rVV10, 33% for r²SCAN, 13% for PBEsol, 35% for LDA and 50% for HSE06.", "A doped cell's stress-free phases are searched twice, the second time harder. So a lower form may remain.", "Another quasi-random arrangement of the dopants changed 84 energies between phases by 24% on average, and 28 meV per formula unit at most."], "energy_over_the_polar_phase_meV_per_formula_unit": {"monoclinic (P2₁/c)": {"r²SCAN+rVV10": -27.1, "r²SCAN": -42.4, "PBEsol": -40.8, "LDA": -29.9, "HSE06": -50.4, "methods_agree_on_the_sign": "yes"}, "antipolar orthorhombic (Pbca)": {"r²SCAN+rVV10": -19.3, "r²SCAN": -16.0, "PBEsol": -17.2, "LDA": -19.0, "HSE06": -13.3, "methods_agree_on_the_sign": "yes"}, "tetragonal (P4₂/nmc)": {"r²SCAN+rVV10": 36.2, "r²SCAN": 38.9, "PBEsol": 37.2, "LDA": 24.3, "HSE06": 37.4, "methods_agree_on_the_sign": "yes"}}, "lowest_of_these": {"r²SCAN+rVV10": "monoclinic", "r²SCAN": "monoclinic", "PBEsol": "monoclinic", "LDA": "monoclinic", "HSE06": "monoclinic"}, "changes": {"from": "Hf0.5Zr0.5O2, stress-free", "the monoclinic (P2₁/c) phase's energy over the polar phase's, in meV per formula unit": {"r²SCAN+rVV10": 11.8, "r²SCAN": 13.3, "PBEsol": 15.6, "LDA": 14.3, "HSE06": 15.2, "methods_agree_on_the_sign": "yes"}, "the antipolar orthorhombic (Pbca) phase's energy over the polar phase's, in meV per formula unit": {"r²SCAN+rVV10": -2.5, "r²SCAN": -3.0, "PBEsol": -3.2, "LDA": -3.1, "HSE06": -2.8, "methods_agree_on_the_sign": "yes"}, "the tetragonal (P4₂/nmc) phase's energy over the polar phase's, in meV per formula unit": {"r²SCAN+rVV10": -17.7, "r²SCAN": -17.5, "PBEsol": -13.3, "LDA": -14.9, "HSE06": -16.8, "methods_agree_on_the_sign": "yes"}, "the polar phase's gap, in eV": {"r²SCAN+rVV10": -3.01, "r²SCAN": -3.02, "PBEsol": -2.78, "LDA": -2.83, "HSE06": -3.53, "methods_agree_on_the_sign": "yes"}, "the polar phase's last filled and first empty levels, in eV": {"HSE06": [3.18, -0.35]}}, "phases": {"polar orthorhombic (Pca2₁)": {"search": "The last vacancy had 62 distinct sites, and r²SCAN+rVV10 refined 6.", "r²SCAN+rVV10": {"a_b_c_A": [5.246, 5.041, 5.033], "volume_per_cation_site_A3": 33.28, "by_element": {"Hf": {"coordination": 6.7, "bond_A": 2.131, "bader_charge_e": 2.7}, "Zr": {"coordination": 6.2, "bond_A": 2.138, "bader_charge_e": 2.49}, "O": {"coordination": 3.4, "bond_A": 2.133, "bader_charge_e": -1.36}}, "mean_anion_shifts_from_fluorite_A": {"tetragonal_along_a": 0.37, "polar_along_c": 0.314, "antipolar_along_c": 0.309}, "rms_shift_from_the_pure_phase_A": 0.05}, "r²SCAN": {"a_b_c_A": [5.26, 5.053, 5.05]}, "PBEsol": {"a_b_c_A": [5.238, 5.036, 5.025]}, "LDA": {"a_b_c_A": [5.195, 4.998, 4.979]}, "gap_eV": {"r²SCAN+rVV10": 1.57, "r²SCAN": 1.56, "PBEsol": 1.25, "LDA": 1.22, "HSE06": 2.19}, "lowest_sites_found": [{"what": "anion vacancy", "bonded_sites": ["Hf", "Zr", "Zr", "Zr"], "nearest_vacancy_A": 5.6}, {"what": "anion vacancy", "bonded_sites": ["Zr", "Zr", "Zr", "Zr"], "nearest_vacancy_A": 3.5}, {"what": "anion vacancy", "bonded_sites": ["Hf", "Zr", "Zr", "Zr"], "nearest_vacancy_A": 3.5}]}, "monoclinic (P2₁/c)": {"search": "The last vacancy had 62 distinct sites, and r²SCAN+rVV10 refined 6.", "r²SCAN+rVV10": {"a_b_c_A": [5.232, 5.097, 5.215], "angles_deg": [90.0, 90.0, 98.9], "volume_per_cation_site_A3": 34.35, "by_element": {"Hf": {"coordination": 6.7, "bond_A": 2.128, "bader_charge_e": 2.68}, "Zr": {"coordination": 6.1, "bond_A": 2.135, "bader_charge_e": 2.48}, "O": {"coordination": 3.4, "bond_A": 2.132, "bader_charge_e": -1.35}}}, "r²SCAN": {"a_b_c_A": [5.279, 5.125, 5.209], "angles_deg": [90.0, 90.0, 99.2]}, "PBEsol": {"a_b_c_A": [5.242, 5.099, 5.202], "angles_deg": [90.0, 90.0, 99.3]}, "LDA": {"a_b_c_A": [5.181, 5.052, 5.171], "angles_deg": [90.0, 90.0, 99.1]}, "gap_eV": {"r²SCAN+rVV10": 1.12, "r²SCAN": 1.09, "PBEsol": 0.79, "LDA": 0.75, "HSE06": 1.63}, "last_filled_and_first_empty_levels'_shifts_from_the_polar_phase_eV": {"HSE06": [0.53, -0.02]}, "lowest_sites_found": [{"what": "anion vacancy", "bonded_sites": ["Zr", "Zr", "Zr", "Zr"], "nearest_vacancy_A": 2.5}, {"what": "anion vacancy", "bonded_sites": ["Zr", "Zr", "Zr"], "nearest_vacancy_A": 2.5}, {"what": "anion vacancy", "bonded_sites": ["Hf", "Zr", "Zr", "Zr"], "nearest_vacancy_A": 3.6}]}, "antipolar orthorhombic (Pbca)": {"search": "The last vacancy had 62 distinct sites, and r²SCAN+rVV10 refined 6.", "r²SCAN+rVV10": {"a_b_c_A": [5.238, 5.014, 5.035], "volume_per_cation_site_A3": 33.06, "by_element": {"Hf": {"coordination": 6.7, "bond_A": 2.132, "bader_charge_e": 2.69}, "Zr": {"coordination": 6.2, "bond_A": 2.141, "bader_charge_e": 2.5}, "O": {"coordination": 3.4, "bond_A": 2.134, "bader_charge_e": -1.36}}}, "r²SCAN": {"a_b_c_A": [5.247, 5.028, 5.052]}, "PBEsol": {"a_b_c_A": [5.231, 5.008, 5.027]}, "LDA": {"a_b_c_A": [5.193, 4.969, 4.981]}, "gap_eV": {"r²SCAN+rVV10": 1.64, "r²SCAN": 1.61, "PBEsol": 1.29, "LDA": 1.25, "HSE06": 2.25}, "last_filled_and_first_empty_levels'_shifts_from_the_polar_phase_eV": {"HSE06": [0.0, 0.07]}, "lowest_sites_found": [{"what": "anion vacancy", "bonded_sites": ["Zr", "Zr", "Zr", "Zr"], "nearest_vacancy_A": 3.7}, {"what": "anion vacancy", "bonded_sites": ["Hf", "Zr", "Zr", "Zr"], "nearest_vacancy_A": 5.9}, {"what": "anion vacancy", "bonded_sites": ["Hf", "Zr", "Zr", "Zr"], "nearest_vacancy_A": 3.7}]}, "tetragonal (P4₂/nmc)": {"search": "The last vacancy had 62 distinct sites, and r²SCAN+rVV10 refined 6.", "r²SCAN+rVV10": {"a_b_c_A": [5.172, 5.057, 5.055], "volume_per_cation_site_A3": 33.05, "by_element": {"Hf": {"coordination": 6.5, "bond_A": 2.134, "bader_charge_e": 2.73}, "Zr": {"coordination": 6.3, "bond_A": 2.161, "bader_charge_e": 2.48}, "O": {"coordination": 3.4, "bond_A": 2.147, "bader_charge_e": -1.37}}, "rms_shift_from_the_pure_phase_A": 0.06, "share_of_Hf_and_Zr_with_eight_bonds_of_those_that_vacancies_allow": 1}, "r²SCAN": {"a_b_c_A": [5.197, 5.068, 5.066]}, "PBEsol": {"a_b_c_A": [5.155, 5.049, 5.048]}, "LDA": {"a_b_c_A": [5.093, 5.01, 5.009]}, "gap_eV": {"r²SCAN+rVV10": 1.19, "r²SCAN": 1.22, "PBEsol": 0.89, "LDA": 0.81, "HSE06": 1.79}, "last_filled_and_first_empty_levels'_shifts_from_the_polar_phase_eV": {"HSE06": [0.57, 0.17]}, "lowest_sites_found": [{"what": "anion vacancy", "bonded_sites": ["Hf", "Zr", "Zr", "Zr"], "nearest_vacancy_A": 4.4}, {"what": "anion vacancy", "bonded_sites": ["Zr", "Zr", "Zr", "Zr"], "nearest_vacancy_A": 4.4}, {"what": "anion vacancy", "bonded_sites": ["Hf", "Zr", "Zr", "Zr"], "nearest_vacancy_A": 4.4}]}, "non-polar orthorhombic (Pbcn)": {"not_found": "The Pbcn phase wasn't found with fewer vacancies, so there was no cell to put these in."}}, "r²SCAN+rVV10_structure_of_the_polar_phase": {"cell_A": [[10.493, 0.0, 0.0], [0.0, 10.083, 0.0], [0.0, 0.0, 10.066]], "fractional_positions": {"Hf": "0.0164 0.0061 0.0012; 0.0171 0.0105 0.4981; 0.9820 0.2402 0.7505; 0.0155 0.5104 0.5024; 0.9839 0.7423 0.2491; 0.2666 0.2427 0.4993; 0.2669 0.7424 0.4998; 0.4835 0.2416 0.2510; 0.4824 0.2402 0.7514; 0.5156 0.5081 0.0014; 0.5163 0.5090 0.5003; 0.4841 0.7397 0.2505; 0.7344 0.0086 0.7497; 0.7667 0.2397 0.0007; 0.7653 0.2407 0.5002; 0.7673 0.7404 0.9989", "Zr": "0.9827 0.2446 0.2512; 0.0140 0.5098 0.9937; 0.9878 0.7403 0.7479; 0.2363 0.0094 0.2474; 0.2330 0.0091 0.7477; 0.2629 0.2405 0.0010; 0.2332 0.5093 0.2490; 0.2334 0.5075 0.7508; 0.2667 0.7421 0.9999; 0.5165 0.0089 0.0006; 0.5155 0.0097 0.4991; 0.4853 0.7415 0.7501; 0.7350 0.0080 0.2512; 0.7333 0.5091 0.2512; 0.7316 0.5048 0.7518; 0.7685 0.7428 0.5029", "O": "0.1193 0.1464 0.3696; 0.1302 0.1501 0.6247; 0.1153 0.1472 0.8829; 0.0671 0.4093 0.1813; 0.1834 0.4145 0.4381; 0.0580 0.4158 0.6870; 0.1844 0.4156 0.9346; 0.1295 0.6463 0.1193; 0.1171 0.6475 0.3755; 0.1322 0.6478 0.6309; 0.0657 0.9135 0.1831; 0.1845 0.9131 0.4378; 0.0629 0.9166 0.6818; 0.1820 0.9077 0.9278; 0.3819 0.1062 0.1256; 0.3685 0.1073 0.3756; 0.3821 0.1062 0.6249; 0.3663 0.1051 0.8754; 0.3119 0.3355 0.1872; 0.4333 0.3405 0.4326; 0.3125 0.3350 0.6838; 0.4343 0.3389 0.9338; 0.3829 0.6028 0.1256; 0.3674 0.6055 0.3755; 0.3842 0.6064 0.6241; 0.3639 0.6066 0.8752; 0.3154 0.8354 0.1850; 0.4345 0.8380 0.4328; 0.3154 0.8397 0.6815; 0.4359 0.8394 0.9325; 0.6335 0.1455 0.1262; 0.6172 0.1481 0.3756; 0.6323 0.1461 0.6265; 0.6181 0.1452 0.8753; 0.5630 0.4123 0.1839; 0.6832 0.4109 0.4344; 0.5612 0.4102 0.6835; 0.6842 0.4106 0.9372; 0.6319 0.6464 0.1255; 0.6165 0.6457 0.3763; 0.6378 0.6408 0.6257; 0.6164 0.6438 0.8771; 0.5643 0.9117 0.1857; 0.6860 0.9152 0.4355; 0.5662 0.9114 0.6832; 0.6862 0.9105 0.9332; 0.8878 0.1071 0.1243; 0.8673 0.1068 0.3762; 0.8813 0.1039 0.6250; 0.8671 0.1023 0.8749; 0.8125 0.3386 0.1825; 0.9338 0.3404 0.4364; 0.8150 0.3380 0.6814; 0.9320 0.3363 0.9308; 0.8813 0.6053 0.1265; 0.8695 0.6034 0.3835; 0.8695 0.6049 0.8679; 0.8148 0.8376 0.1830; 0.9347 0.8428 0.4285; 0.8151 0.8358 0.6868; 0.9370 0.8334 0.9402"}}, "run_times": ["one phase's search with PET-MAD, and its r²SCAN+rVV10 relaxations in our DFT code, 5 runs (96 atoms): 59 to 85 s each on 4 vCPUs (AMD EPYC).", "r²SCAN+rVV10 single points in our DFT code with a vacancy on each distinct site, and relaxations with steps from PET-MAD, 5 runs (94 to 95 atoms): 2,392 to 3,809 s each on 4 vCPUs (AMD EPYC).", "r²SCAN+rVV10 single points in our DFT code with a vacancy on each distinct site, and relaxations with steps from PET-MAD, 8 runs (93 to 95 atoms): 1,367 to 2,154 s each on 8 vCPUs (AMD EPYC).", "tighter r²SCAN+rVV10 relaxations of the phases in our DFT code, 4 runs (93 atoms): 76 to 200 s each on 8 vCPUs (Intel Xeon).", "r²SCAN+rVV10 single points in our DFT code, with a search for lower electronic states and Bader charges (93 atoms): 3,357 s on 16 vCPUs (AMD EPYC).", "the phases, bands and saddle relaxed again in r²SCAN, in our DFT code, with steps from PET-MAD (93 atoms): 36,356 s on 8 vCPUs (Intel Xeon).", "tighter r²SCAN relaxations of the phases in our DFT code (93 atoms): 293 s on 8 vCPUs (AMD EPYC 9755).", "r²SCAN single points in our DFT code, with a search for lower electronic states (93 atoms): 1,953 s on 8 vCPUs (AMD EPYC 9755).", "the phases, bands and saddle relaxed again in PBEsol, in our DFT code, with steps from PET-MAD (93 atoms): 32,646 s on 8 vCPUs (Intel Xeon).", "tighter PBEsol relaxations of the phases in our DFT code (93 atoms): 227 s on 8 vCPUs (AMD EPYC 9755).", "PBEsol single points in our DFT code, with a search for lower electronic states (93 atoms): 1,224 s on 8 vCPUs (AMD EPYC 9755).", "the phases, bands and saddle relaxed again in LDA, in our DFT code, with steps from PET-MAD (93 atoms): 19,223 s on 8 vCPUs (Intel Xeon).", "tighter LDA relaxations of the phases in our DFT code (93 atoms): 233 s on 8 vCPUs (Intel Xeon).", "LDA single points in our DFT code, with a search for lower electronic states (93 atoms): 577 s on 8 vCPUs (Intel Xeon).", "HSE06 single points in our DFT code, with a search for lower electronic states (93 atoms): 327 s on one H200."]}